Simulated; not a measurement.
{"formula": "Mg3(BO3)2", "space_group": "Pnnm", "property": "relaxed structure and ground state", "method": {"name": "B3LYP", "program": "dft", "in_general": "The crystal is relaxed with density functional theory in a plane-wave PAW code, using B3LYP, a hybrid functional that was fitted to molecules, with a fifth of exact exchange, with spin. DFT starts from a learned potential's guess (PET-MAD or PET-OMat) where that lies near the starting structure, and from the starting structure too where the guess goes far. A few collinear magnetic orders are tried wherever a moment survives, and the relaxation keeps the starting symmetry unless such an order lowers it. All this is at 0 K, for perfectly ordered crystals, without zero-point energy, spin–orbit coupling, a Hubbard U or long-range dispersion forces. Here r²SCAN relaxes each crystal first and searches its magnetic orders. B3LYP then relaxes it again on a coarser k-mesh, and its energy is corrected to the usual mesh by the change that r²SCAN shows between the two. In HSE06, where we tested it, that leaves an error of about 2 meV per atom in an insulator, and up to 20 in a metal. Where both functionals give a crystal no moments and a gap of over 0.15 eV, and r²SCAN shows that the coarser mesh displaces its structure, that is corrected in the same way."}, "structure": {"cell": {"a": 4.52, "b": 5.439, "c": 8.455}, "sites": [["Mg", "2a", 0, 0, 0], ["Mg", "4f", 0, 0.5, 0.1871], ["B", "4g", 0.4548, 0.2547, 0], ["O", "4g", 0.2513, 0.6813, 0], ["O", "8h", 0.2008, 0.7045, 0.3619]], "relaxed_in": "B3LYP", "starting_structure": "a measured one from the Crystallography Open Database", "before_relaxation": {"space_group": "Pnnm", "cell": {"a": 4.497, "b": 5.398, "c": 8.416}, "sites": [["Mg", "2a", 0, 0, 0], ["Mg", "4f", 0, 0.5, 0.1872], ["B", "4g", 0.4547, 0.2546, 0], ["O", "4g", 0.2502, 0.6778, 0], ["O", "8h", 0.2029, 0.7045, 0.3613]]}}, "values": {"volume_Å3_per_atom": 9.45, "density_g_per_cm3": 3.04, "formation_energy_eV_per_atom": -2.939, "band_gap_eV": 7.52, "least_direct_gap_eV": 7.85, "magnetic_order": "none"}, "measured": ["Measured at an unlisted temperature: a = 4.497 Å, b = 5.398 Å and c = 8.416 Å (Zeitschrift für Kristallographie 166, 129, 1984; COD 9011448). The relaxed volume is 1.7% larger. In the measured cell, the relaxed fractional coordinates put every atom within 0.02 Å of its measured place."], "notes_on_the_results": {"notes": ["Relaxed Mg₃(BO₃)₂: space group Pnnm, 22 atoms in the primitive cell, 9.45 Å³ per atom, 3.04 g/cm³", "Neighbours: Mg1 has 6 O (2 at 2.07 and 4 at 2.11 Å) [MgO₆ octahedron, angles 67 to 113°]. Mg2 has 6 O (2 at 2.06, 2 at 2.14 and 2 at 2.18 Å) [MgO₆ octahedron, angles 81 to 105°]. B has 3 O (1 at 1.37 and 2 at 1.39 Å). O1 has 1 B at 1.37 Å and 3 Mg (1 at 2.07 and 2 at 2.18 Å). O2 has 1 B at 1.39 Å and 3 Mg (1 at 2.06, 1 at 2.11 and 1 at 2.14 Å). The shortest Mg–Mg distance is 3.15 Å.", "Formation energy: −2.939 eV per atom, from hcp Mg (space group P6_3/mmc), α-rhombohedral B (space group R-3m) and O₂ molecules.", "Magnetism: no moments.", "r²SCAN had relaxed the crystal to 9.27 Å³ per atom.", "Band gap (B3LYP): 7.52 eV, indirect, from a point near k = (0.43, 0, 0) to Γ. The least direct gap is 7.85 eV, at Γ. On this structure r²SCAN's gap is 6.00 eV, and its least direct gap is 6.32 eV. Here k is in the reciprocal axes of the conventional cell."]}, "run_times": {"this_calculation": ["The learned potential PET-MAD, first guess at the structure, which DFT may not use (22 atoms): 10 s on 4 vCPUs (Intel Xeon).", "r²SCAN single point, 4 runs (22 atoms): from 6 s (48 k-points, spin-polarised) to 15 s (180 k-points) on 4 vCPUs, summing to 42 s.", "r²SCAN relaxation (22 atoms, 48 k-points, 6 steps): 8 s on 4 vCPUs (AMD EPYC 9R45).", "B3LYP relaxation (22 atoms, 18 k-points, 6 steps): 21 s on 16 vCPUs (AMD EPYC).", "r²SCAN single point with band energies (22 atoms, 48 k-points, bands at 86 k-points): 7 s on 16 vCPUs (Intel Xeon).", "r²SCAN single point with band energies (22 atoms, 48 k-points, bands at 16 k-points): 12 s on 4 vCPUs (AMD EPYC).", "B3LYP single point with band energies (22 atoms, 24 k-points, bands at 2 k-points): 11 s on 16 vCPUs (AMD EPYC).", "Together these used 15 vCPU-minutes."]}}